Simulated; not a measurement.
{"formula": "Sc4GaCSb", "space_group": "Cmcm", "property": "Bader charges", "method": {"name": "r²SCAN, with Bader's analysis of the density", "program": "our DFT code", "known_error": "In our tests on over 100 crystals, our DFT code's and VASP's mean charges of an element differed by 0.01 e in the median, and by about 0.3 e at most, in perchlorates, where our DFT code's match a calculation with all the electrons."}, "notes": ["A Bader charge is not an oxidation state: in a salt it's usually smaller, and in an alloy it also counts how the atoms share the space.", "Our own script averages the atoms' charges, and gives any maximum of the density on a bond between two like atoms of a non-metal or metalloid to those atoms.", "Electrons between the atoms, as in an electride, count as an atom's unless the density has a maximum there.", "The values leave out spin–orbit coupling."], "values": {"mean_charges_e": {"Sc": 1.55, "Ga": -2.06, "C": -2.26, "Sb": -1.9}, "mean_basin_volumes_Å3": {"Sc": 12.0, "Ga": 36.9, "C": 16.3, "Sb": 40.3}}, "structure": {"cell": {"a": 6.224, "b": 14.592, "c": 6.228}, "sites": [["Sc", "4c", 0, 0.0873, 0.25], ["Sc", "4c", 0, 0.404, 0.25], ["Sc", "8d", 0.25, 0.25, 0], ["Ga", "4c", 0, 0.8867, 0.25], ["C", "4c", 0, 0.2485, 0.25], ["Sb", "4c", 0, 0.6057, 0.25]], "relaxed_in": "r²SCAN", "starting_structure": "a calculated one from the Alexandria database"}, "ground_state": {"method": "r²SCAN", "program": "our DFT code", "energy_above_hull_meV_per_atom": 24, "magnetic_order": "none"}, "run_times": {"this_property": ["Our DFT code, r²SCAN single point with Bader charges (14 atoms, 320 k-points): 18 s on 16 vCPUs (AMD EPYC)."]}}